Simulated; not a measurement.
{"formula": "Na2ZrSe2S", "space_group": "C2/m", "property": "effective masses", "method": {"name": "r²SCAN without spin–orbit coupling or phonons, as the bare bands' conductivity masses, averaged over each edge's carriers at 300 K", "program": "The DFT code and BoltzTraP2 26.3.1", "known_error": "In our tests against HSE06 with spin–orbit coupling, r²SCAN's mean masses were 8% off for the electrons of 12 semiconductors and 13% off for the holes of nine, which were mostly too light."}, "notes": ["A carrier's mass is the harmonic mean over directions.", "The distance to the next band is the least at one k-point, among the states within 0.1 eV of the edge.", "Coordinates of k are in the reciprocal axes of the conventional cell.", "The remaining notes are on the crystal's structure and ground state.", "The gap in r²SCAN is typically 20 to 30% too narrow, by our tests."], "structure": {"cell": {"a": 6.894, "b": 11.825, "c": 7.125, "beta": 108.82}, "sites": [["Na", "2a", 0, 0, 0], ["Na", "2d", 0, 0.5, 0.5], ["Na", "4g", 0, 0.3478, 0], ["Zr", "4h", 0, 0.162, 0.5], ["Se", "8j", 0.2443, 0.1799, 0.2712], ["S", "4i", 0.2084, 0, 0.7167]], "relaxed_in": "r²SCAN", "starting_structure": "a calculated one from the Open Quantum Materials Database"}, "values": {"electron_mass_mₑ": 0.73, "electron_masses_by_direction_mₑ": {"along b": 0.53, "at 9° from [101]": 0.63, "at 7° from [10−1]": 1.6}, "electron_density_of_states_mass_mₑ": 0.77, "effective_density_of_conduction_states_at_300_K_per_cm3": 1.7e+19, "conduction_bottom_at": "zone-boundary point k = (0, 1, 0)", "distance_to_the_next_conduction_band_eV": 0.25, "hole_mass_mₑ": 0.85, "hole_masses_by_direction_mₑ": {"along a": 0.4, "along b": 1.9, "normal to the ab plane": 2.0}, "hole_density_of_states_mass_mₑ": 1.7, "effective_density_of_valence_states_at_300_K_per_cm3": 5.4e+19, "valence_top_at": "Γ", "distance_to_the_next_valence_band_eV": 0.03}, "ground_state": {"method": "r²SCAN", "program": "dft", "energy_above_hull_meV_per_atom": 4, "magnetic_order": "none"}, "notes_on_the_results": {"notes": ["The valence band comes within 0.02 eV of its top at the zone-boundary point k = (0, 1, 0) too."]}, "run_times": {"this_property": ["r²SCAN single point with band energies, 6 runs (12 atoms, 32 k-points): from 9 s (bands at 99 k-points) to 15 s (bands at 320 k-points) on 16 vCPUs (AMD EPYC), summing to 71 s.", "BoltzTraP2, band interpolation and Boltzmann transport (12 atoms, 5 bands, 685 irreducible k-points): 23 s on 4 vCPUs (AMD EPYC).", "Together these used 20 vCPU-minutes."]}}